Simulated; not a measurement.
{"material": "amorphous BaTiO₃ on InP", "family": "amorphous insulators on silicon, germanium and other cubic channels", "design": {"channel": "InP", "host": "Ti", "guest": "Ba", "share": 0.5, "nitrogen": 0}, "what": "one cell of amorphous BaTiO₃", "formula": "Ba20Ti20O60", "method": "Quenched from the melt with the learned potential PET-MAD, which also gave the vibrations, and relaxed with its cell in r²SCAN (our DFT code). The gap with vibrations is from one snapshot, so its difference from the gap at rest is noisy. A gap is at Γ. It passes over one filled level for every 20 anions, and up to as many empty ones that are spread over fewer than ten atoms. The optical permittivity is from r²SCAN in VASP.", "check_against_measurements": {"summary": "This method failed its check, against internal photoemission from one group on 12 channels and photoemission from seven groups on silicon. Between channels, a change in the insulator's conduction edge over the channel's valence edge was 0.68 eV off (root mean square), where 0.5 was allowed and predicting no change gives 0.70. A change of insulator was 0.69 eV off for electrons, against 0.64, and 0.87 for holes, against 0.92. Without silica, both were about twice as far off as predicting no change. Against internal photoemission, the conduction edges of insulators other than silica lay 0.5 eV too low on silicon, on average, and 0.5 eV too high on germanium. Barriers for holes were 0.7 eV too high on average, and Al₂O₃'s and HfO₂'s on silicon 0.9 to 2.3 eV too high. Nine of the alloy channels weren't compared, SiGe among them. The channel's gap, which the barrier for electrons subtracts, is unchecked, as are the density, the permittivity and the bonds.", "properties": {}}, "caveats": ["By our own rule, a cell is partly crystallised if its cations' strongest Bragg peak is over half a perfect crystal's. Glassy ones have 0.15 to 0.4 of it, and some lie between.", "The hybrid's gaps of these glasses can miss those of real films by about 2 eV either way. Silica's is 9.9 eV against a measured 8.9 (Afanas'ev and Stesmans, 2000)."], "quench_ps": 13.8, "partly_crystallised": false, "density_g_cm3": 4.19, "optical_permittivity_zz": 3.356, "gap_ev": {"r2scan": 3.756, "hse06": 4.95, "dielectric_dependent_pbe0": 6.133, "dielectric_dependent_pbe0_with_vibrations": 5.89}, "cations": {"Ba": {"anions_around": 6.35, "median_bond_angstrom": 2.743}, "Ti": {"anions_around": 4.55, "median_bond_angstrom": 1.862}}, "largest_force_left_ev_angstrom": 0.043, "structure_from_learned_potential": {"lattice_angstrom": [[12.28, 0.0, 0.0], [0.0, 12.28, 0.0], [0.0, 0.0, 12.28]], "sites_fractional": [["O", 0.7903, 0.9189, 0.9584], ["Ba", 0.6647, 0.2877, 0.5088], ["Ba", 0.1589, 0.7572, 0.812], ["Ba", 0.0037, 0.6837, 0.2116], ["O", 0.4688, 0.319, 0.4383], ["O", 0.031, 0.9664, 0.0004], ["O", 0.8336, 0.8151, 0.1873], ["Ba", 0.6741, 0.1174, 0.0092], ["Ba", 0.8762, 0.8401, 0.5626], ["Ti", 0.3181, 0.3894, 0.7936], ["O", 0.4288, 0.3358, 0.8823], ["O", 0.8949, 0.5085, 0.1212], ["Ba", 0.5937, 0.5513, 0.6224], ["Ti", 0.1258, 0.9008, 0.1065], ["O", 0.9662, 0.9351, 0.7728], ["O", 0.4044, 0.5203, 0.7488], ["O", 0.4245, 0.5432, 0.0118], ["O", 0.6188, 0.3388, 0.7097], ["Ba", 0.8815, 0.0191, 0.2298], ["O", 0.9967, 0.6021, 0.4913], ["Ti", 0.5982, 0.8918, 0.6007], ["Ba", 0.6472, 0.7686, 0.2924], ["O", 0.6624, 0.7428, 0.0522], ["O", 0.3986, 0.1028, 0.2843], ["O", 0.4493, 0.857, 0.2502], ["Ti", 0.679, 0.0126, 0.4235], ["O", 0.6577, 0.3071, 0.9383], ["Ti", 0.9075, 0.1456, 0.4954], ["O", 0.8784, 0.1223, 0.9085], ["Ba", 0.5054, 0.8686, 0.8896], ["O", 0.5476, 0.5986, 0.2364], ["O", 0.1813, 0.9268, 0.6622], ["Ti", 0.0922, 0.46, 0.8384], ["O", 0.9846, 0.3929, 0.9269], ["O", 0.4769, 0.9097, 0.6816], ["O", 0.8076, 0.5429, 0.6465], ["O", 0.9682, 0.6891, 0.7037], ["Ba", 0.6438, 0.518, 0.0487], ["O", 0.2711, 0.2758, 0.4061], ["O", 0.2552, 0.9707, 0.1369], ["O", 0.677, 0.7723, 0.6352], ["Ti", 0.1268, 0.5699, 0.4163], ["Ti", 0.302, 0.5555, 0.6228], ["O", 0.2797, 0.1803, 0.0565], ["Ti", 0.5432, 0.4703, 0.3068], ["O", 0.1929, 0.6842, 0.3576], ["Ba", 0.1703, 0.1264, 0.2841], ["O", 0.3571, 0.7281, 0.8874], ["O", 0.2031, 0.3671, 0.8926], ["Ba", 0.1218, 0.295, 0.5818], ["O", 0.1153, 0.1364, 0.7353], ["O", 0.0575, 0.913, 0.2324], ["Ti", 0.561, 0.28, 0.8324], ["O", 0.7028, 0.9984, 0.5783], ["O", 0.3129, 0.3012, 0.6837], ["O", 0.6404, 0.4791, 0.4161], ["O", 0.5552, 0.1187, 0.4469], ["O", 0.7828, 0.9112, 0.3936], ["O", 0.0057, 0.4431, 0.7077], ["Ba", 0.0803, 0.2033, 0.974], ["O", 0.9831, 0.026, 0.5559], ["O", 0.8758, 0.2458, 0.5914], ["O", 0.8952, 0.696, 0.9967], ["O", 0.5697, 0.6473, 0.8513], ["O", 0.4113, 0.5169, 0.5257], ["Ba", 0.3485, 0.089, 0.7228], ["Ti", 0.4153, 0.1662, 0.4221], ["Ti", 0.0674, 0.0121, 0.683], ["Ti", 0.336, 0.0484, 0.0384], ["O", 0.4845, 0.0232, 0.0771], ["Ba", 0.8283, 0.3369, 0.7855], ["Ti", 0.7957, 0.7923, 0.0506], ["O", 0.3351, 0.0812, 0.5071], ["Ba", 0.3242, 0.8609, 0.5035], ["O", 0.0801, 0.4932, 0.3045], ["Ba", 0.9344, 0.3507, 0.2591], ["O", 0.633, 0.0044, 0.2597], ["O", 0.2768, 0.6932, 0.6218], ["Ba", 0.776, 0.6954, 0.8066], ["Ti", 0.3457, 0.4042, 0.4282], ["O", 0.3189, 0.9902, 0.9094], ["Ba", 0.3864, 0.3537, 0.0978], ["O", 0.5797, 0.3781, 0.2011], ["O", 0.3764, 0.4658, 0.2983], ["O", 0.2065, 0.5006, 0.7353], ["O", 0.5527, 0.1332, 0.8423], ["O", 0.0085, 0.1896, 0.168], ["O", 0.5624, 0.89, 0.4576], ["Ti", 0.9491, 0.5653, 0.6325], ["O", 0.8034, 0.5164, 0.904], ["O", 0.01, 0.2054, 0.413], ["O", 0.1525, 0.7623, 0.0849], ["Ti", 0.9164, 0.9853, 0.9056], ["Ti", 0.4333, 0.6059, 0.8786], ["Ba", 0.3458, 0.6758, 0.1854], ["O", 0.2138, 0.4791, 0.5074], ["Ti", 0.4887, 0.9933, 0.2282], ["O", 0.0651, 0.5821, 0.9113], ["O", 0.7854, 0.1314, 0.4039], ["Ti", 0.9236, 0.5335, 0.9821]]}, "structure_after_r2scan": {"lattice_angstrom": [[12.468, 0.249, 0.246], [0.249, 12.194, 0.138], [0.246, 0.138, 12.168]], "sites_fractional": [["O", 0.8171, 0.9275, 0.9948], ["Ba", 0.6528, 0.2672, 0.5098], ["Ba", 0.1564, 0.7459, 0.8149], ["Ba", 0.0112, 0.6613, 0.1791], ["O", 0.4615, 0.3099, 0.4489], ["O", 0.0503, 0.9748, 0.9922], ["O", 0.8249, 0.7811, 0.1942], ["Ba", 0.678, 0.1106, 0.024], ["Ba", 0.8815, 0.8413, 0.5777], ["Ti", 0.3135, 0.3872, 0.7811], ["O", 0.4112, 0.2966, 0.8562], ["O", 0.8846, 0.4861, 0.1144], ["Ba", 0.5915, 0.532, 0.628], ["Ti", 0.1373, 0.8919, 0.0944], ["O", 0.9711, 0.9338, 0.7759], ["O", 0.3976, 0.517, 0.7479], ["O", 0.4236, 0.5302, 0.0094], ["O", 0.6265, 0.3344, 0.7162], ["Ba", 0.8879, 0.0013, 0.2145], ["O", 0.0048, 0.6323, 0.4959], ["Ti", 0.6095, 0.9434, 0.6226], ["Ba", 0.6477, 0.7655, 0.3089], ["O", 0.6568, 0.7555, 0.0346], ["O", 0.3788, 0.1221, 0.2771], ["O", 0.4583, 0.8872, 0.2972], ["Ti", 0.6944, 0.0136, 0.4108], ["O", 0.6142, 0.3056, 0.962], ["Ti", 0.9046, 0.1419, 0.4886], ["O", 0.8845, 0.1259, 0.9087], ["Ba", 0.5118, 0.8697, 0.8835], ["O", 0.5498, 0.6039, 0.2367], ["O", 0.1874, 0.9342, 0.6719], ["Ti", 0.086, 0.4572, 0.827], ["O", 0.9809, 0.3799, 0.9134], ["O", 0.473, 0.9488, 0.6807], ["O", 0.8032, 0.5804, 0.6285], ["O", 0.967, 0.6867, 0.7165], ["Ba", 0.6413, 0.5186, 0.0458], ["O", 0.2691, 0.2854, 0.3996], ["O", 0.2581, 0.9558, 0.1452], ["O", 0.6908, 0.8593, 0.7101], ["Ti", 0.1143, 0.566, 0.4069], ["Ti", 0.2975, 0.5614, 0.615], ["O", 0.2742, 0.1797, 0.0745], ["Ti", 0.5471, 0.4731, 0.3099], ["O", 0.1798, 0.654, 0.3109], ["Ba", 0.1642, 0.1272, 0.2783], ["O", 0.3608, 0.7278, 0.8865], ["O", 0.1941, 0.3573, 0.8722], ["Ba", 0.115, 0.2988, 0.5656], ["O", 0.1029, 0.143, 0.7313], ["O", 0.0537, 0.8816, 0.2128], ["Ti", 0.5593, 0.2662, 0.8349], ["O", 0.6925, 0.0559, 0.5642], ["O", 0.3028, 0.3205, 0.6587], ["O", 0.6368, 0.4734, 0.4225], ["O", 0.5359, 0.0949, 0.4022], ["O", 0.802, 0.9146, 0.4003], ["O", 0.0003, 0.4453, 0.6964], ["Ba", 0.0842, 0.201, 0.9774], ["O", 0.9829, 0.0231, 0.5569], ["O", 0.8634, 0.2459, 0.5794], ["O", 0.8812, 0.6806, 0.9907], ["O", 0.5668, 0.6314, 0.8404], ["O", 0.4119, 0.517, 0.5217], ["Ba", 0.3269, 0.1033, 0.7375], ["Ti", 0.3948, 0.1747, 0.4165], ["Ti", 0.0673, 0.0142, 0.6827], ["Ti", 0.3453, 0.0496, 0.0634], ["O", 0.491, 0.0444, 0.1037], ["Ba", 0.8353, 0.315, 0.7819], ["Ti", 0.792, 0.7844, 0.0545], ["O", 0.3252, 0.093, 0.5147], ["Ba", 0.3611, 0.881, 0.5165], ["O", 0.0463, 0.4748, 0.3277], ["Ba", 0.9063, 0.3359, 0.2659], ["O", 0.6561, 0.9969, 0.2555], ["O", 0.285, 0.7016, 0.6128], ["Ba", 0.7664, 0.6909, 0.8107], ["Ti", 0.3462, 0.4088, 0.4292], ["O", 0.3438, 0.0029, 0.928], ["Ba", 0.4166, 0.329, 0.0979], ["O", 0.5934, 0.3776, 0.2093], ["O", 0.3866, 0.4641, 0.2958], ["O", 0.1992, 0.5191, 0.7342], ["O", 0.5842, 0.1215, 0.8421], ["O", 0.9989, 0.1792, 0.169], ["O", 0.6027, 0.8834, 0.4881], ["Ti", 0.9462, 0.577, 0.6292], ["O", 0.7971, 0.498, 0.8965], ["O", 0.0111, 0.2023, 0.4128], ["O", 0.1645, 0.7559, 0.0538], ["Ti", 0.9284, 0.9882, 0.9116], ["Ti", 0.431, 0.6001, 0.875], ["Ba", 0.3474, 0.6711, 0.1744], ["O", 0.2133, 0.4896, 0.5004], ["Ti", 0.5027, 0.0184, 0.2633], ["O", 0.0562, 0.5688, 0.918], ["O", 0.7934, 0.137, 0.3845], ["Ti", 0.9138, 0.5139, 0.9742]]}, "run_times": ["r²SCAN and HSE06 on the channel's crystal in our DFT code (8 atoms): 28 s on 16 vCPUs (AMD EPYC).", "melt, quench and vibrations of the glass with PET-MAD, 6 runs (100 atoms): 1,839 to 3,179 s each on 4 vCPUs (AMD EPYC).", "r²SCAN relaxation of the glass in our DFT code, 6 runs (100 atoms): 161 to 1,033 s each on 16 vCPUs (AMD EPYC, Intel Xeon).", "levels of the glass in our DFT code, once with HSE06 and twice with dielectric-dependent PBE0, 6 runs (100 atoms): 462 to 707 s each on 16 vCPUs (AMD EPYC, Intel Xeon).", "melt and quench of the insulator on the channel with PET-MAD, 10 runs (235 atoms): 760 to 1,197 s each on 16 vCPUs (AMD EPYC, Intel Xeon).", "r²SCAN relaxation of the stack in our DFT code, 10 runs (235 atoms): 251 to 952 s each on 16 vCPUs (AMD EPYC, Intel Xeon)."]}